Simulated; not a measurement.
{"formula": "Sc2PtP", "space_group": "Amm2", "property": "optical response and colour of a metal", "method": {"name": "r²SCAN", "program": "dft", "known_error": "In our tests on 21 metals, its reflectance near 633 nm missed the measured one by 4 percentage points in the median, but by 19 to 28 in copper, TiN and AuAl₂, and in an earlier test by 38 in VN."}, "notes": ["The spectrum is that of independent particles, without local fields or spin–orbit coupling. The free electrons' damping isn't calculated, but taken as 0.1 eV. The transitions between bands are smeared by 0.1 eV, and their lifetimes, which would smooth peaks and dips, are left out.", "A reflectance is a flat surface's at normal incidence, and the colour is that of its mirror reflection in daylight. They and ε are means over polarisations. The film is free-standing and has that mean ε, and the sunlight is AM1.5G. The sphere is far smaller than the wavelength, and a value for a range is a mean over photon energy. The dip is the lowest clear local minimum from 390 to 750 nm, and its place is only rough.", "The lowest plasmon is taken as the first energy at which ε₁ rises through zero with an ε₂ under 2, or under 5 if that zero is sharp. The strongest peak of energy loss can lie far higher. Over 8 eV ε₁ often grazes zero, so the plasmon can be many eV wide, and another zero could have counted. Its energy hasn't been tested against measurement."], "structure": {"cell": {"a": 3.929, "b": 3.694, "c": 9.977}, "sites": [["Sc", "2a", 0, 0, 0], ["Sc", "2b", 0.5, 0, 0.2835], ["Pt", "2a", 0, 0, 0.7285], ["P", "2b", 0.5, 0, 0.556]], "relaxed_in": "r²SCAN", "starting_structure": "a calculated one from the Alexandria database"}, "values": {"unscreened_plasma_energy_of_free_electrons_eV": 3.44, "least_unscreened_plasma_energy_over_polarisations_eV": 2.55, "polarisation_of_plasmon_and_onset": "along b", "lowest_plasmon_eV": 15.33, "interband_onset_eV": null, "reflectance_percent": {"450 nm": 52, "550 nm": 47, "633 nm": 43, "650 nm": 42}, "permittivity_at_633_nm": {"ε1": 13, "ε2": 14}, "dip_in_reflectance": {"wavelength_nm": 740, "reflectance_percent": 40}, "interband_ε2": {"0.5 eV": 12, "0.75 eV": 21, "1 eV": 13, "1.25 eV": 14, "1.5 eV": 16, "2 eV": 15, "3 eV": 15, "5 eV": 11}, "colour_CIELAB": {"L*": 74, "a*": -1, "b*": -4, "C*": 4}, "sunlight_absorbed_by_an_opaque_piece_percent": 52, "daylight_through_a_10_nm_film_percent": 23, "width_of_hyperbolic_range_eV": 0.26, "absorption_of_a_small_sphere_in_water_um2_per_um3": {"400 to 700 nm": 11, "700 to 1350 nm": 6.4}, "mean_interband_ε2_from_800_to_2500_nm": 16}, "ground_state": {"method": "r²SCAN", "program": "dft", "energy_above_hull_meV_per_atom": 85, "magnetic_order": "none"}, "notes_on_the_results": {"notes": ["The free electrons' plasma energy is 3.44 eV (2.7 along a, 4.7 along b and 2.5 along c). The plasmon is given for light polarised along b, where the crystal conducts best. That polarisation's ε₁ first rises through zero at 1.39 eV, but with an ε₂ of 9.2 that is too damped to count as a plasmon. The lowest zero that is sharp, or has little loss, is the plasmon at 15.33 eV.", "Up to 8 eV, the mean ε₂ of the transitions between bands has local peaks of 21 at 0.8 eV, 18 at 1.4 eV and 21 at 2.6 eV. For light polarised along b, the ε₂ of the transitions between bands is already over 1 at 0.3 eV, the lowest energy that is looked at, so no onset is given. A clear window, in which it stays under 1 just above the plasmon, is looked for only where the plasmon lies under 5 eV.", "At 633 nm, by axis, ε is 11 + 19i along a, 8.7 + 9.2i along b and 20 + 14i along c. Depending on the polarisation, it reflects 48% along a, 35% along b and 46% along c, a contrast of 13 points.", "Between 0.5 and 5 eV, a small sphere of it in water absorbs with its most prominent peak at 1.52 eV, where its cross-section for each volume is 8.5 μm² per μm³ and ε is 1.2 + 8.3i for the polarisation that absorbs most. By 5 eV that cross-section has risen further, to 47. The sphere's plasmon needs ε₁ near −3.5 and a small ε₂.", "From 0.90 eV to 1.16 eV the crystal is hyperbolic: ε₁ is negative for one polarisation and positive for another, and in both larger in size than ε₂. The loss matters least at 1.04 eV, where ε is 22 + 12i along a, −16 + 12i along b and 13 + 16i along c. Its lower end is set by the negative ε₁, and just beyond it ε is −24 + 25i along b. Its upper end is set by the negative ε₁, and just beyond it ε is −7.6 + 8.0i along b."]}, "run_times": {"this_property": ["r²SCAN single point with independent-particle optics (4 atoms, 864 k-points, 432-point k-mesh for the optics, 60 bands, k·p interpolation between the k-points): 47 s on 4 vCPUs (AMD EPYC)."]}}